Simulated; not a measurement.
{"formula": "Sr3Mn2O8", "space_group": "R-3m", "property": "electronic permittivity and Born charges", "method": {"name": "HSE06 perturbation theory, with the ions held, on the structure from r²SCAN+U (U = 1.7 eV on Mn), in its magnetic order and averaged over that order's domains", "program": "dft", "known_error": "In our tests of HSE06 on 15 magnetic insulators, beside four in which it gave no value or didn't finish, the electronic permittivity was typically 6% from the measured one, and no crystal's mean error was much over 10%, except in two compounds of Eu, whose values were 20 and 51% too high."}, "notes": ["The indices and the reflectance, at normal incidence, hold well below the gap and above the vibrations, and the polarisability is by Clausius and Mossotti's relation. A single permittivity is a mean over directions, and the single index and the reflectance follow from the mean electronic permittivity. The principal indices are listed lowest first, and the birefringence is their spread.", "Tensors have x along a and y in the plane of a and b, and a Born tensor is that of the atom at its site's listed position, with a row for each direction of the field. An element's sites are numbered in the structure's order.", "The remaining notes are on the crystal's structure and ground state.", "In our tests on oxides, the gap in r²SCAN with a U missed measured ones by 0.5 eV on average, and was about as often too wide as too narrow.", "r²SCAN+U can choose the wrong magnetic order, or give one to a crystal that really has none."], "caution": "Some of these results are doubtful; see the notes after them.", "structure": {"cell": {"a": 5.523, "c": 20.246}, "sites": [["Sr", "3a", 0, 0, 0], ["Sr", "6c", 0, 0, 0.2044], ["Mn", "6c", 0, 0, 0.4062], ["O", "6c", 0, 0, 0.3238], ["O", "18h", 0.1661, 0.8339, 0.5651]], "relaxed_in": "r²SCAN+U (U = 1.7 eV on Mn)", "starting_structure": "a guess, made by putting other elements into another crystal's structure, and relaxing or resizing it with learned potentials"}, "values": {"electronic_permittivity": 3.72, "refractive_index": 1.93, "principal_refractive_indices": [1.928, 1.93, 1.93], "birefringence": 0.002, "reflectance_below_the_gap": 0.101, "electronic_polarisability_Å3_per_formula_unit": 20.2, "electronic_permittivity_tensor": [[3.72, 0, 0], [0, 3.72, 0], [0, 0, 3.72]], "born_charges_e": [{"site": "Sr1", "mean": 2.57, "tensor": [[2.84, 0, 0], [0, 2.84, 0], [0, 0, 2.03]]}, {"site": "Sr2", "mean": 2.94, "tensor": [[2.68, 0, 0], [0, 2.68, 0], [0, 0, 3.46]]}, {"site": "Mn", "mean": 3.35, "tensor": [[3.29, 0, 0], [0, 3.29, 0], [0, 0, 3.48]]}, {"site": "O1", "mean": -1.76, "tensor": [[-1.05, 0, 0], [0, -1.05, 0], [0, 0, -3.19]]}, {"site": "O2", "mean": -1.94, "tensor": [[-2.51, 0.68, 0.5], [0.68, -1.72, -0.29], [0.5, -0.29, -1.59]]}]}, "ground_state": {"method": "r²SCAN+U", "program": "dft", "energy_above_hull_meV_per_atom": 30, "magnetic_order": "antiferromagnetic"}, "notes_on_the_results": {"notes": ["The structure's stability wasn't tested in HSE06. In r²SCAN+U a vibration at Γ is imaginary, at 29i cm⁻¹."]}, "run_times": {"this_property": ["HSE06 single point (26 atoms, 15 k-points, spin-polarised): 2.3 min on 16 vCPUs (AMD EPYC).", "HSE06 DFPT permittivity and Born charges with their ground state (26 atoms, 15 k-points, further k-points of its own for the field's response, spin-polarised): 8.2 min on 32 vCPUs (Intel Xeon).", "Together these used 5.0 vCPU-hours."]}}